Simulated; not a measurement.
{"formula": "YbPdF6", "space_group": "R-3", "property": "magnetic ground state among collinear orders", "method": {"name": "r²SCAN", "program": "dft", "known_error": "On compounds of Ce, Yb and the actinides in our tests, it told rightly whether a magnet has a net moment or is an antiferromagnet in 29 of 41, and gave moments to 30 of 43 that have no magnetic order. Its competing phases and elements may have used any of our builds. Put on one zero, their energies agreed within 0.13 meV per atom in nine of ten, but about one magnetic run in fifty ended in another state."}, "notes": ["The moments are spins alone, and a site's is that within a sphere whose radius is about 0.4 of its atom's shortest bond.", "The values with spin–orbit coupling rest on a further run, with no atom moved and the spins started along c. All the others leave it out.", "r²SCAN binds trivalent Yb too weakly, by about 0.6 eV for each Yb atom beyond its usual error, and divalent YbCl₂ by 0.4, in our tests against measurement. It also puts Yb's filled 4f levels too high, which narrows the gap of a compound of divalent Yb or closes it.", "Beside the open 4f shell of trivalent Ce, Eu or Yb, the gap in r²SCAN usually opens at the 4f levels, and was 4 to 8 times too narrow in our tests on five oxides."], "caution": "Some of these results are doubtful; see the notes after them.", "structure": {"cell": {"a": 5.271, "c": 14.728}, "sites": [["Yb", "3a", 0, 0, 0], ["Pd", "3b", 0, 0, 0.5], ["F", "18f", 0.022, 0.3186, 0.5811]], "relaxed_in": "r²SCAN", "starting_structure": "a calculated one from the Alexandria database"}, "values": {"magnetic_order": "ferrimagnetic", "kind_of_order_is_decided_in_this_method": true, "net_moment_μB_per_formula_unit": 0.0, "site_moments_μB": {"Yb": 0.89, "Pd": -0.6, "F": [-0.01, -0.08]}, "with_spin_orbit": {"sizes_of_spin_moments_μB": {"Yb": 0.82, "Pd": 0.6}, "net_spin_moment_μB_per_formula_unit": 0.08}, "without_it_on_the_same_k_points": {"sizes_of_spin_moments_μB": {"Yb": 0.89, "Pd": 0.6}, "net_spin_moment_μB_per_formula_unit": 0.0}, "list_of_orders": [{"order": "the ground state's order (spins opposed in none of the Pd–Pd pairs at 5.24 Å, none at 5.71 Å and all of the Pd–Yb pairs at 3.87 Å)", "energy_meV_per_magnetic_atom": -34}, {"order": "spins opposed in half of the Pd–Pd pairs at 5.24 Å, all at 5.71 Å and none of the Pd–Yb pairs at 3.87 Å", "energy_meV_per_magnetic_atom": -34}, {"order": "spins opposed in half of the Pd–Pd pairs at 5.24 Å, none at 5.71 Å and none of the Pd–Yb pairs at 3.87 Å", "energy_meV_per_magnetic_atom": -32}, {"order": "spins opposed in all of the Pd–Pd pairs at 5.24 Å, all at 5.71 Å and none of the Pd–Yb pairs at 3.87 Å", "energy_meV_per_magnetic_atom": -7.2}, {"order": "parallel spins", "energy_meV_per_magnetic_atom": 0}]}, "ground_state": {"method": "r²SCAN", "program": "dft", "energy_above_hull_meV_per_atom": 84}, "notes_on_the_results": {"notes": ["By their coarse meshes of k-points, the list's energies can be several meV off.", "Spins are opposed in all of the Pd–Yb pairs at 3.91 Å and in none of the Pd–Pd pairs at 5.27 Å.", "No state is clearly lower than this one, of those found from 20 collinear starts. The list's distances and energies, per Yb or Pd atom, are from rougher runs with fewer k-points, on one structure close to the final one. With the two compared states relaxed and with the full k-points, the lowest of them lies 0.1 meV per Yb or Pd atom below this state, which is too little to count. Some spins of a parallel start turned over by themselves, so there is no relaxed parallel state to compare with. The list leaves out further states, from −20 up.", "The state that parallel spins led to gains 81 meV per Yb or Pd atom on leaving the crystal's symmetry, under which the electrons share a degenerate level's orbitals equally. That comes from filling some of those orbitals rather than others, together with the distortion, and mostly from the filling if the atoms hardly move.", "A distortion to a lower symmetry strains the crystal by up to 2.3% and shifts atoms by up to 0.07 Å, which is averaged out in the structure that is given. Before that averaging, Pd has 6 F (4 at 1.96 and 2 at 2.13 Å); Yb has 6 F (2 at 2.10 and 4 at 2.18 Å)."]}}